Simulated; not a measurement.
{"formula": "Ni20Zn3B6", "space_group": "Fm-3m", "property": "plasma frequency and Fermi velocity", "method": {"name": "r²SCAN", "program": "The DFT code and BoltzTraP2 26.3.1", "known_error": "In our tests on 28 metals, its plasma frequencies missed the measured ones by 13% in the median and were mostly too high, most of all in the magnets Fe and FeSn, at 1.7 and 2.6 times the measured."}, "notes": ["BoltzTraP2 interpolated the bands from 84 irreducible k-points. The sums over the Fermi surface are at 300 K, without spin–orbit coupling. The plasma frequency is Drude's, unscreened. All electrons are taken to have one mean free path λ, which isn't calculated. Correlations that make electrons heavier are left out."], "structure": {"cell": {"a": 10.392}, "sites": [["Ni", "32f", 0.383, 0.383, 0.383], ["Ni", "48h", 0, 0.169, 0.169], ["Zn", "4a", 0, 0, 0], ["Zn", "8c", 0.25, 0.25, 0.25], ["B", "24e", 0.275, 0, 0]], "relaxed_in": "r²SCAN", "starting_structure": "a calculated one from the Materials Project"}, "values": {"plasma_frequency_eV": 2.45, "rms_fermi_velocity_1e5_m_per_s": 2.21, "resistivity_times_mean_free_path_1e-16_ohm_m2": 20.7}, "ground_state": {"method": "r²SCAN", "program": "dft", "energy_above_hull_meV_per_atom": 0, "magnetic_order": "none"}, "notes_on_the_results": {"notes": ["On their own k-mesh, these sums have 0.46 states per eV and atom at the Fermi level."]}, "run_times": {"this_property": ["r²SCAN single point with band energies, 5 runs (29 atoms, 6×6×6 k-mesh): from 14 s (bands at 35 k-points) to 64 s (bands at 320 k-points) on 16 vCPUs (AMD EPYC), summing to 3.0 min.", "BoltzTraP2, band interpolation and Boltzmann transport, 3 runs (29 atoms): from 6 s (16 bands, 20 irreducible k-points) to 7 s (18 bands, 84 irreducible k-points) on 4 vCPUs (AMD EPYC), summing to 20 s.", "Together these used 50 vCPU-minutes."]}}